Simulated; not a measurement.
{"film": "amorphous InGaZnO₄ of low density (4.75 g/cm³)", "defect": "an added H₂ molecule", "series": "H₂ molecules in amorphous InGaZnO₄ of low density (4.75 g/cm³), from site to site", "method": "Plane-wave PAW DFT in our DFT code, at the one k-point (¼, ¼, ¼) and at the film's own fixed lattice. r²SCAN found the structures, with the middle of a smooth cutoff at 330 eV in the searches and then at 540 eV. HSE06, DD-PBE0 and HISS are single points at those structures, at 510 eV. DD-PBE0 has 1/ε∞ = 0.337 of exact exchange, by the film's calculated ε∞, and HISS is a double range-separated hybrid. An even number of electrons was relaxed without spin, and then tested for a lower magnetic state in r²SCAN, but in the hybrids only at saddles with a narrow gap. \"HSE06, relaxed\" is no single point, but has each structure converged again in HSE06. At each charge DFT relaxed starting structures about the site, and for a full shell that stayed there a learned potential proposed more. The lowest form at the site was taken, which needn't be the lowest in the cell. Where hops were searched, it then settled, step by step, into any lower minimum that it reaches with its electrons kept, either over less than 0.2 eV or, if that minimum is no hop away, by a way no higher than its lowest hop. Values are for the settled form unless they say otherwise. Only intact H₂ was searched, and a split pair may lie lower. Its turning is treated as a harmonic vibration, which is crude in a wide void. A formation energy has the Fermi level at the conduction edge, counts O from ½O₂ and H from ½H₂ at rest, and has Kumagai and Oba's correction for a charge's images. A level (q/q′) is the Fermi level at which those charges tie. Levels are counted from the same method's conduction edge in the perfect cell, with its atoms at rest, so a negative one is in the gap and a positive one in the band. That edge is at Γ, from a 2×2×2 mesh. Electrons that spread over more than a quarter of the atoms are the band's, and give no value. Atoms' shares and charges, lengths and harmonic wavenumbers are r²SCAN's. A free energy adds the ideal gas and three modes for each atom that comes or goes, and no other change in the film's vibrations or edges. To see whether the glass itself had relaxed, each full shell's form was undone, with any missing O put back in the best of up to 25 holes. A form one hop away wasn't, and may include such a gain. It's the end of one of the lowest few hops, and others may end lower. In, Ga and Zn count as bonded to O within 2.65, 2.35 and 2.5 Å, and to H within 2.45, 2.2 and 2.25. A bond to O is broken or made if it passes that by 0.15 Å on both sides. Coordinates are in Å from the O, the vacant site, the H or the middle of two H.", "film's_making": "The film is modelled by 8 cubic, periodic and stoichiometric cells of 168 atoms, with no surface and no hydrogen of their own. A learned potential cooled each from a melt, at 10 K/ps from 1,900 to 700 K, in a swollen box that it then released, which left it less dense, with wider voids. r²SCAN relaxed the cells to zero pressure, though a cube keeps a shear stress of about 1 GPa, and aged them: it put a vacancy (neutral, and +2) or a proton at each O, or a hydride beside each metal atom, relaxed, undid that and relaxed again, and kept any form that was over 0.04 eV lower with no O–O or metal–metal bond. A wider search can still find lower ones. A sputtered or ALD film isn't made so, and its structure may differ.", "known_errors": "At 34 sites r²SCAN's search was repeated with twice the effort and another seed. Of their 60 forms, 49 kept their energy within 0.05 eV. Seven came out lower, by up to 0.4 eV (about 30% of r²SCAN's gap), and four higher, by up to 0.75. Forms in five compositions were relaxed again in cells eight times as large, in r²SCAN at the lower cutoff and with no new search. Some bare vacancies then gave their electrons to the band, and fell by 0.4 to 1.5 eV (30% of r²SCAN's gap or more), so the small cell can hold forms that a film wouldn't. They were all three neutral ones whose filled level lay within 0.3 eV of the conduction edge, three of 13 from there to 0.7, and seven of nine at +1 within 0.6, but none of 13 deeper forms. With electrons kept at the defect, 39 levels moved by 0.05 eV (root mean square; 4% of that gap), and 81 formation energies by 0.06, but 20 others, in which more than five atoms move over 0.5 Å, by 0.18 (15%). At the same structures, 16 r²SCAN levels differed in VASP by 0.04 eV, and 40 formation energies by 0.07 (root mean squares; 3 and 5% of the gap). From each method's conduction edge, 29 levels lay on average 0.57 eV higher in r²SCAN than in the RPA with G₀W₀'s edge, and 0.40 higher in HSE06 (19 and 14% of G₀W₀'s gap). DD-PBE0's and HISS's differed from the RPA's by 2 and 5% of it (root mean squares), though their gaps are 17% wider.", "lab_check": "We found no measured energy of H₂ in such a film, so that is unchecked. In crystalline ZnO, r²SCAN's harmonic H–H stretch was 1.4% under the one that measured lines imply.", "cell": {"atoms": "In24 Ga24 Zn24 O96", "side_Å": 13.84, "film's_density_g/cm³": 4.75}, "site": "cell 6, site 136, an O that was chosen beside its cell's widest void", "cell's_gap_eV": {"r²SCAN": 1.45, "HSE06": 2.57, "DD-PBE0": 4.1, "HISS": 3.4, "HSE06, relaxed": 2.64}, "charges": [{"charge": "0", "starting_structures": "33, of which 13 went to another place or bonding", "hydrogen_is": "H₂", "hydrogen": [{"nearest_O_Å": 3.238, "other_H_Å": 0.753, "Bader_charge_e": -0.01}, {"nearest_O_Å": 2.733, "other_H_Å": 0.753, "Bader_charge_e": 0.03}], "from_the_chosen_site_Å": 5.66, "film's_change": {"furthest_move": "Zn by 0.09 Å"}, "atoms_within_3.5_Å_xyz": "H 0.16 -0.32 0.12; H -0.16 0.32 -0.12; Zn 0.10 -0.57 -2.23; O -1.25 0.50 -2.80; O -1.15 2.79 -0.74; O 1.94 -0.85 -2.61; O -0.13 -2.53 -2.22; O 0.76 2.68 1.93; Zn -1.13 2.46 2.04", "H's_wavenumbers_cm⁻¹": [4242, 536, 296, 232, 149, 90], "formation_energy_eV": {"r²SCAN": -0.14, "HSE06": -0.09, "DD-PBE0": -0.09, "HISS": -0.11, "HSE06, relaxed": -0.08}, "a_lower_form_one_hop_away": {"hop": "from H₂ to one H on metal and a hydroxyl", "barrier_in_r²SCAN_eV": 0.3, "formation_energy_eV": {"r²SCAN": -0.74, "HSE06": -0.76, "DD-PBE0": -0.84, "HISS": -0.87, "HSE06, relaxed": -0.76}}, "to_add_for_a_free_energy_eV": {"for its H, against 0.05 bar of H₂": {"100 °C": 0.48, "250 °C": 0.65, "400 °C": 0.82}}}], "notes": ["At charge 0, it settled outside the places or the bonding that were searched, and the values are for where it went."], "note_on_the_runs": "A run of rough relaxations has up to four, with the time of all and the steps of the longest.", "run_times": ["rough r²SCAN relaxations of a search, in our DFT code, 11 runs (168 to 170 atoms): 48 to 855 s each on 8 vCPUs (AMD EPYC).", "relaxations with a learned potential, and not DFT (170 atoms): 6 s on one shared H100.", "rough r²SCAN relaxations of a search, in our DFT code (168 atoms): 68 s on 4 vCPUs (AMD EPYC).", "r²SCAN relaxation and single point, in our DFT code, 2 runs (168 to 170 atoms): 246 to 852 s each on 8 vCPUs (Intel Xeon).", "single points in HSE06, DD-PBE0, HISS, with the search for lower states, in our DFT code (170 atoms): 57 s on one H100.", "HSE06 relaxation and single point, in our DFT code, 2 runs (168 to 170 atoms): 25 to 35 s each on one H100.", "r²SCAN force constants by finite differences, in our DFT code (170 atoms): 341 s on 8 vCPUs (AMD EPYC).", "the molecule H₂ in each method, in our DFT code (2 atoms): 55 s on one H200.", "single points in HSE06, DD-PBE0, HISS, with the search for lower states, in our DFT code (168 atoms): 61 s on one H200.", "single points in r²SCAN, HSE06, DD-PBE0, HISS, with the search for lower states, in our DFT code (168 atoms): 139 s on one H200.", "single points in HSE06, with the search for lower states, in our DFT code (168 atoms): 41 s on one H200."]}